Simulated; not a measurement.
{"material": "amorphous SiO₂/largely crystalline HfO₂ with an oxide layer of 75% Ac and 25% Ce", "family": "dipole layers between amorphous silica and largely crystalline hafnia", "design": {"dopant": "Ac", "codopant": "Ce", "share": 25}, "added_cations_1e14_per_cm2": {"Ac": 5.44, "Ce": 1.81}, "method": "Learned potentials made this structure. NEP89 quenched the two films, and PET-MAD relaxed them, and then, with every mass set to 25 u, melted the middle of the stack at 5000 K, held it at 3200 K for 4.5 ps, cooled it to 1400 K in 9 ps and then to 100 K, and relaxed it. r²SCAN at 500 eV (PAW, Γ point, dipole correction) then relaxed it for up to 12 steps, towards 0.12 eV/Å. Atoms tagged 0 stayed where the potentials put them, and those tagged 2 moved as one body. The undoped stacks' and crystalline oxides' values were calculated beforehand in the DFT code, with the same PAW files. A threshold shift is the vacuum step of a blank, which is the same stack with a layer of HfO₂, less this stack's.", "check_against_measurements": "This method missed its check: for six elements, differences between mean shifts were 0.32 V off, where 0.25 was allowed and predicting no change gives 0.44. That supports a large change's direction, and not its size. The other quantities are unchecked. No measured shift was compared for Ac. No measured shift was compared for Ce.", "limits": "There is no silicon channel, gate metal or fixed charge, and the layer was put at the interface by hand. The potentials have no explicit long-range electrostatics. PET-MAD's energies favour large dipoles more than r²SCAN's do, so it probably exaggerates differences between layers. The slab's free faces can set its gap. The melt's height is fixed by an assumed volume for each oxide, which the added thickness mostly repeats.", "note": "This is one small glass. Its step scatters from glass to glass by 0.6 to 1.2 V, depending on the layer, so only the mean of many is a prediction. A state's shares are as the DFT code divides it among the atoms, and another division would give other shares.", "zero_of_the_shifts": "The blank only adds HfO₂ to HfO₂, which should shift nothing, yet its vacuum step lies 0.26 ± 0.05 V from that of the stack with no layer, for an unknown cause. So the zero of these shifts is unsure by about that much, and those from the blank were mostly more negative than the measured ones.", "threshold_shift_of_all_cells_V": {"mean": -0.518, "standard_error": 0.067, "cells": 126, "mean_from_the_stack_with_no_layer": -0.249}, "r2SCAN": {"vacuum_step_hafnia_less_silica_eV": -0.726, "slab_gap_eV": 1.442, "highest_filled_state_shares": {"Si": 0.0, "O": 0.94, "Hf": 0.04, "Ac": 0.02, "Ce": 0.0}, "lowest_empty_state_shares": {"Si": 0.0, "O": 0.03, "Hf": 0.0, "Ac": 0.0, "Ce": 0.97}, "threshold_shift_V": -0.801, "largest_force_left_eV_per_angstrom": 0.118, "dopants": {"Ac": {"effective_coordination_number": 5.78, "oxygen_bond_angstrom": 2.548, "share_of_its_oxygens_on_Si": 0.27, "share_of_its_oxygens_on_Hf": 0.67}, "Ce": {"effective_coordination_number": 4.45, "oxygen_bond_angstrom": 2.177, "share_of_its_oxygens_on_Si": 0.6, "share_of_its_oxygens_on_Hf": 0.3}}, "Si_O_Si_bridges": 43, "oxygens_on_one_Si": 10, "O_O_bonds": 0}, "structure_from_the_learned_potentials": {"cell_angstrom": [10.5, 10.5, 30.0], "elements": "Si O O O O O O O O O Si O Si O O Si Si Si O O O O Si O O O O O Si O O Si O O O Si Si O O O O O O O O Si O Si O O Si Si Si O Si Si Si Si O O Si O O Si O O O Si O O Si O O O Hf Hf Hf O O Hf Hf O O O O Hf O O O Hf O O Hf O O O Hf O O Hf Hf Hf O Hf O O O O Hf O Hf O O O Hf Hf O O O O Hf O Hf O Hf O O O O Hf O O O O O O O Hf O O O O Hf Hf O O O O Ac O Ce Ce O Ac O Ac O O Ac O Ac Ac O O O", "tags": "101111111000101100001001001001001111110001001000101111111000110011000111211211111111222211121212121221211221222221112122212122121222112111211222111111111111111111111", "positions_angstrom": [[6.0, 3.504, 11.576], [1.604, 3.578, 8.676], [9.034, 1.533, 9.727], [1.282, 5.456, 10.594], [6.506, 2.008, 11.151], [8.14, 9.649, 9.868], [8.95, 8.518, 11.995], [5.904, 4.505, 10.265], [5.228, 9.826, 10.844], [5.848, 6.997, 9.039], [1.526, 3.075, 7.143], [8.261, 9.441, 5.412], [9.651, 2.007, 11.134], [1.726, 1.472, 7.077], [0.099, 7.413, 13.84], [9.866, 8.824, 13.353], [8.939, 3.014, 6.058], [4.393, 4.19, 7.085], [9.164, 0.213, 7.535], [5.529, 4.785, 6.026], [3.941, 1.502, 10.099], [5.599, 0.946, 6.24], [9.341, 0.075, 5.917], [0.7, 9.71, 12.986], [7.541, 5.536, 7.596], [2.897, 3.779, 6.479], [2.201, 3.176, 11.181], [0.413, 10.182, 5.655], [8.28, 0.438, 8.855], [2.223, 7.246, 12.268], [4.138, 5.215, 8.318], [7.196, 8.347, 6.044], [10.162, 3.503, 10.736], [6.67, 7.541, 18.401], [0.12, 8.765, 10.024], [1.223, 0.708, 12.73], [1.603, 8.909, 9.39], [6.259, 10.178, 17.339], [1.435, 9.415, 7.895], [3.192, 10.084, 6.007], [8.231, 4.339, 5.354], [0.534, 1.176, 11.372], [5.116, 2.912, 7.781], [6.744, 0.899, 8.57], [8.483, 7.043, 9.751], [7.1, 5.345, 6.036], [7.702, 2.66, 7.081], [7.386, 6.855, 8.54], [2.629, 9.871, 10.168], [7.171, 6.848, 5.356], [1.149, 3.904, 10.215], [4.994, 5.687, 9.611], [3.402, 2.179, 11.455], [2.422, 8.344, 14.747], [4.138, 10.404, 9.803], [9.099, 8.414, 10.37], [2.439, 6.548, 10.824], [1.708, 10.411, 6.639], [7.702, 8.119, 7.573], [9.097, 1.572, 5.266], [0.198, 2.471, 15.176], [1.941, 5.748, 14.591], [4.488, 10.1, 8.236], [6.295, 1.896, 7.378], [2.283, 7.465, 9.503], [2.852, 0.989, 12.522], [5.653, 8.899, 6.062], [4.717, 10.113, 6.627], [10.487, 3.394, 6.569], [3.969, 6.053, 10.8], [1.792, 7.153, 13.829], [6.853, 4.109, 12.767], [4.792, 6.008, 24.734], [8.341, 6.754, 16.314], [0.034, 6.106, 18.956], [6.231, 9.511, 23.207], [8.316, 3.943, 20.676], [1.046, 1.508, 14.14], [3.838, 7.258, 17.328], [8.646, 0.247, 20.917], [2.823, 7.555, 20.674], [4.37, 0.264, 19.403], [6.346, 2.92, 21.006], [3.457, 9.794, 16.98], [2.351, 6.01, 24.683], [0.981, 2.51, 23.202], [10.043, 9.51, 24.734], [5.116, 0.761, 22.916], [3.667, 2.96, 20.07], [7.445, 5.312, 17.698], [10.12, 9.551, 21.174], [10.365, 7.76, 22.919], [4.893, 8.894, 18.231], [5.117, 7.759, 22.92], [7.101, 4.251, 16.134], [10.367, 4.261, 22.918], [0.487, 9.468, 19.325], [2.351, 2.51, 24.675], [1.826, 4.738, 18.621], [8.897, 4.259, 24.311], [6.234, 2.51, 23.212], [5.087, 4.464, 20.398], [10.043, 6.01, 24.733], [7.438, 7.551, 20.222], [7.054, 9.48, 20.822], [5.116, 4.259, 22.919], [2.392, 0.758, 22.72], [3.541, 5.617, 20.775], [0.982, 6.011, 23.208], [2.351, 9.514, 24.68], [3.644, 4.258, 24.308], [7.602, 2.513, 24.69], [7.644, 4.256, 22.727], [9.434, 7.943, 19.134], [1.908, 4.248, 20.574], [2.119, 8.242, 16.773], [7.644, 0.765, 22.727], [1.361, 2.406, 21.149], [7.643, 7.76, 22.726], [4.792, 9.509, 24.731], [3.645, 0.758, 24.305], [1.258, 3.15, 16.198], [6.231, 6.009, 23.209], [1.076, 6.168, 21.022], [3.646, 7.758, 24.309], [7.601, 9.513, 24.68], [9.139, 0.186, 18.927], [2.394, 4.262, 22.721], [2.112, 9.512, 20.833], [8.896, 7.759, 24.31], [10.045, 2.508, 24.731], [10.365, 0.759, 22.916], [8.46, 5.817, 19.68], [0.831, 6.588, 16.915], [4.792, 2.507, 24.734], [9.091, 2.168, 20.8], [10.32, 4.27, 20.032], [2.792, 0.941, 20.497], [7.602, 6.011, 24.682], [0.511, 9.396, 17.217], [9.567, 4.856, 17.526], [2.394, 7.76, 22.725], [0.981, 9.51, 23.206], [8.897, 0.759, 24.31], [4.448, 2.454, 16.398], [5.964, 0.65, 13.864], [7.781, 3.442, 18.773], [6.377, 5.947, 21.085], [8.519, 9.195, 16.842], [8.755, 1.613, 12.415], [6.852, 0.122, 12.017], [9.986, 5.639, 15.509], [4.571, 8.124, 20.035], [7.514, 2.684, 14.465], [4.505, 3.087, 12.204], [10.241, 2.412, 18.32], [8.858, 9.432, 14.402], [9.86, 3.648, 14.407], [5.762, 1.884, 18.353], [1.45, 0.786, 19.062], [3.845, 0.682, 15.102], [3.215, 4.768, 16.731], [5.456, 4.696, 18.469], [9.544, 1.655, 15.996], [1.651, 7.747, 19.004]]}, "structure_after_r2SCAN": {"cell_angstrom": [10.5, 10.5, 30.0], "elements": "Si O O O O O O O O O Si O Si O O Si Si Si O O O O Si O O O O O Si O O Si O O O Si Si O O O O O O O O Si O Si O O Si Si Si O Si Si Si Si O O Si O O Si O O O Si O O Si O O O Hf Hf Hf O O Hf Hf O O O O Hf O O O Hf O O Hf O O O Hf O O Hf Hf Hf O Hf O O O O Hf O Hf O O O Hf Hf O O O O Hf O Hf O Hf O O O O Hf O O O O O O O Hf O O O O Hf Hf O O O O Ac O Ce Ce O Ac O Ac O O Ac O Ac Ac O O O", "tags": "101111111000101100001001001001001111110001001000101111111000110011000111211211111111222211121212121221211221222221112122212122121222112111211222111111111111111111111", "positions_angstrom": [[6.083, 3.554, 11.531], [1.604, 3.578, 8.676], [9.033, 1.591, 9.659], [1.317, 5.556, 10.527], [6.58, 2.073, 11.064], [8.216, 9.658, 9.878], [9.057, 8.416, 11.963], [5.992, 4.528, 10.198], [5.252, 9.925, 10.842], [5.848, 6.997, 9.039], [1.526, 3.075, 7.143], [8.261, 9.441, 5.412], [9.697, 2.068, 11.045], [1.726, 1.472, 7.077], [0.336, 7.553, 13.795], [10.02, 8.887, 13.223], [8.939, 3.014, 6.058], [4.393, 4.19, 7.085], [9.164, 0.213, 7.535], [5.529, 4.785, 6.026], [3.967, 1.584, 9.998], [5.599, 0.946, 6.24], [9.341, 0.075, 5.917], [0.828, 9.712, 12.692], [7.541, 5.536, 7.596], [2.897, 3.779, 6.479], [2.262, 3.295, 11.154], [0.413, 10.182, 5.655], [8.28, 0.438, 8.855], [2.368, 7.421, 12.14], [4.138, 5.215, 8.318], [7.196, 8.347, 6.044], [10.186, 3.585, 10.699], [7.323, 7.923, 18.356], [0.181, 8.674, 9.976], [1.322, 0.727, 12.526], [1.665, 8.919, 9.381], [6.872, 10.532, 17.28], [1.435, 9.415, 7.895], [3.192, 10.084, 6.007], [8.231, 4.339, 5.354], [0.598, 1.244, 11.196], [5.116, 2.912, 7.781], [6.744, 0.899, 8.57], [8.493, 7.034, 9.73], [7.1, 5.345, 6.036], [7.702, 2.66, 7.081], [7.386, 6.855, 8.54], [2.637, 9.944, 10.149], [7.171, 6.848, 5.356], [1.177, 3.986, 10.199], [5.025, 5.675, 9.594], [3.465, 2.277, 11.363], [2.678, 8.557, 14.621], [4.158, 10.468, 9.795], [9.154, 8.387, 10.348], [2.524, 6.599, 10.764], [1.708, 10.411, 6.639], [7.702, 8.119, 7.573], [9.097, 1.572, 5.266], [0.476, 2.503, 15.05], [2.253, 5.939, 14.42], [4.488, 10.1, 8.236], [6.295, 1.896, 7.378], [2.448, 7.523, 9.442], [2.939, 1.069, 12.386], [5.653, 8.899, 6.062], [4.717, 10.113, 6.627], [10.487, 3.394, 6.569], [4.012, 5.998, 10.798], [2.04, 7.374, 13.723], [6.924, 4.184, 12.71], [5.626, 6.322, 24.629], [8.941, 6.956, 16.24], [0.713, 6.374, 18.81], [7.065, 9.825, 23.103], [9.039, 4.234, 20.554], [1.067, 1.46, 13.94], [4.447, 7.605, 17.127], [9.148, 0.606, 20.695], [3.453, 7.884, 20.547], [4.948, 0.588, 19.236], [7.101, 3.223, 20.922], [3.979, 10.123, 16.804], [3.185, 6.324, 24.578], [1.815, 2.824, 23.098], [10.877, 9.824, 24.629], [5.95, 1.075, 22.812], [4.392, 3.278, 19.994], [8.065, 5.592, 17.633], [10.543, 9.882, 21.038], [11.199, 8.074, 22.815], [5.475, 9.286, 18.066], [5.952, 8.073, 22.816], [7.599, 4.527, 16.101], [11.201, 4.575, 22.813], [1.041, 9.765, 19.255], [3.185, 2.824, 24.571], [2.521, 5.016, 18.477], [9.731, 4.573, 24.206], [7.068, 2.824, 23.108], [5.789, 4.793, 20.362], [10.877, 6.324, 24.629], [8.192, 7.884, 20.116], [7.611, 9.761, 20.812], [5.951, 4.573, 22.815], [3.226, 1.072, 22.616], [4.244, 5.967, 20.644], [1.816, 6.325, 23.103], [3.185, 9.828, 24.576], [4.478, 4.572, 24.204], [8.436, 2.827, 24.585], [8.479, 4.57, 22.622], [10.079, 8.213, 19.024], [2.63, 4.561, 20.438], [2.647, 8.563, 16.674], [8.478, 1.079, 22.622], [2.1, 2.726, 21.038], [8.478, 8.074, 22.621], [5.626, 9.823, 24.627], [4.479, 1.072, 24.201], [1.779, 2.934, 15.93], [7.065, 6.323, 23.105], [1.789, 6.468, 20.904], [4.48, 8.072, 24.205], [8.435, 9.827, 24.576], [9.706, 0.48, 18.756], [3.228, 4.576, 22.617], [2.602, 9.82, 20.845], [9.73, 8.073, 24.205], [10.879, 2.822, 24.626], [11.199, 1.073, 22.811], [9.146, 6.09, 19.533], [1.464, 6.831, 16.808], [5.626, 2.821, 24.63], [9.837, 2.469, 20.666], [11.035, 4.572, 19.903], [3.432, 1.228, 20.391], [8.436, 6.325, 24.578], [1.066, 9.711, 17.126], [10.224, 5.067, 17.403], [3.228, 8.073, 22.621], [1.816, 9.824, 23.101], [9.731, 1.073, 24.206], [4.985, 2.923, 16.262], [6.07, 0.932, 13.771], [8.446, 3.722, 18.672], [7.132, 6.265, 20.984], [9.056, 9.482, 16.737], [8.825, 1.688, 12.34], [6.876, 0.253, 12.046], [10.539, 5.786, 15.421], [5.114, 8.511, 19.856], [7.779, 2.878, 14.461], [4.576, 3.161, 12.123], [10.894, 2.665, 18.209], [9.076, 9.602, 14.256], [10.239, 3.783, 14.354], [6.365, 2.269, 18.202], [2.082, 1.036, 18.972], [3.821, 1.285, 15.105], [3.964, 5.234, 16.622], [6.124, 5.069, 18.432], [9.819, 1.807, 15.959], [2.266, 8.097, 18.879]]}, "run_times": ["melt and quench of 2 cells with the learned potential PET-MAD, 64 runs (165 atoms): 2,107 to 7,137 s each on 4 vCPUs (AMD EPYC, Intel Xeon).", "r²SCAN relaxation, 128 runs (165 atoms): 450 to 18,720 s each on 16 vCPUs (AMD EPYC, Intel Xeon).", "HSE06 single point, 4 runs (165 atoms): 809 to 3,202 s each on 16 vCPUs (AMD EPYC, Intel Xeon)."]}